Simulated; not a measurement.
{"material": "amorphous Zr₀.₆Ta₀.₄O₂.₂ on Si", "family": "amorphous insulators on silicon, germanium and other cubic channels", "design": {"channel": "Si", "host": "Zr", "guest": "Ta", "share": 0.4, "nitrogen": 0}, "what": "one cell of amorphous Zr₀.₆Ta₀.₄O₂.₂", "formula": "Ta12Zr18O66", "method": "Quenched from the melt with the learned potential PET-MAD, which also gave the vibrations, and relaxed with its cell in r²SCAN (our DFT code). The gap with vibrations is from one snapshot, so its difference from the gap at rest is noisy. A gap is at Γ. It passes over one filled level for every 20 anions, and up to as many empty ones that are spread over fewer than ten atoms. The optical permittivity is from r²SCAN in VASP.", "check_against_measurements": {"summary": "This method failed its check, against internal photoemission from one group on 12 channels and photoemission from seven groups on silicon. Between channels, a change in the insulator's conduction edge over the channel's valence edge was 0.68 eV off (root mean square), where 0.5 was allowed and predicting no change gives 0.70. A change of insulator was 0.69 eV off for electrons, against 0.64, and 0.87 for holes, against 0.92. Without silica, both were about twice as far off as predicting no change. Against internal photoemission, the conduction edges of insulators other than silica lay 0.5 eV too low on silicon, on average, and 0.5 eV too high on germanium. Barriers for holes were 0.7 eV too high on average, and Al₂O₃'s and HfO₂'s on silicon 0.9 to 2.3 eV too high. Nine of the alloy channels weren't compared, SiGe among them. The channel's gap, which the barrier for electrons subtracts, is unchecked, as are the density, the permittivity and the bonds.", "properties": {}}, "caveats": ["By our own rule, a cell is partly crystallised if its cations' strongest Bragg peak is over half a perfect crystal's. Glassy ones have 0.15 to 0.4 of it, and some lie between.", "The hybrid's gaps of these glasses can miss those of real films by about 2 eV either way. Silica's is 9.9 eV against a measured 8.9 (Afanas'ev and Stesmans, 2000)."], "quench_ps": 14.1, "partly_crystallised": false, "density_g_cm3": 6.256, "optical_permittivity_zz": 4.324, "gap_ev": {"r2scan": 4.211, "hse06": 5.306, "dielectric_dependent_pbe0": 5.899, "dielectric_dependent_pbe0_with_vibrations": 5.703}, "cations": {"Ta": {"anions_around": 5.75, "median_bond_angstrom": 1.963}, "Zr": {"anions_around": 6.778, "median_bond_angstrom": 2.162}}, "largest_force_left_ev_angstrom": 0.027, "structure_from_learned_potential": {"lattice_angstrom": [[11.009, 0.0, 0.0], [0.0, 11.009, 0.0], [0.0, 0.0, 11.009]], "sites_fractional": [["O", 0.5408, 0.4954, 0.1758], ["Ta", 0.4033, 0.5356, 0.2702], ["O", 0.7607, 0.3096, 0.2201], ["O", 0.2203, 0.1296, 0.7697], ["Zr", 0.4129, 0.187, 0.2709], ["O", 0.118, 0.1818, 0.525], ["O", 0.7226, 0.1966, 0.7514], ["Zr", 0.2721, 0.7866, 0.4634], ["O", 0.5373, 0.2603, 0.1402], ["O", 0.9799, 0.7455, 0.3037], ["O", 0.4211, 0.1933, 0.9186], ["O", 0.0308, 0.3408, 0.0948], ["O", 0.9266, 0.7302, 0.8316], ["O", 0.3436, 0.3747, 0.2987], ["Ta", 0.4211, 0.8377, 0.1764], ["Zr", 0.6272, 0.7188, 0.4435], ["O", 0.7705, 0.4783, 0.8033], ["O", 0.8503, 0.7438, 0.5874], ["Zr", 0.3285, 0.3017, 0.813], ["O", 0.386, 0.0194, 0.1696], ["O", 0.9773, 0.4476, 0.88], ["O", 0.3305, 0.6794, 0.6013], ["Zr", 0.0791, 0.7907, 0.9228], ["Zr", 0.8598, 0.3175, 0.7929], ["Zr", 0.4621, 0.8235, 0.6669], ["O", 0.498, 0.5924, 0.3933], ["O", 0.3047, 0.9242, 0.5899], ["O", 0.2623, 0.4816, 0.895], ["O", 0.577, 0.4377, 0.9322], ["O", 0.5781, 0.817, 0.2339], ["O", 0.8135, 0.0363, 0.0692], ["O", 0.2444, 0.0259, 0.9913], ["Zr", 0.9749, 0.1196, 0.4293], ["Ta", 0.6369, 0.3824, 0.0789], ["O", 0.6216, 0.6699, 0.6197], ["Zr", 0.8534, 0.5899, 0.9229], ["O", 0.454, 0.6789, 0.7923], ["O", 0.9592, 0.3315, 0.6436], ["Zr", 0.1813, 0.0092, 0.1868], ["O", 0.8088, 0.9363, 0.8187], ["O", 0.4169, 0.4573, 0.738], ["O", 0.2686, 0.3059, 0.6333], ["O", 0.9236, 0.9765, 0.5331], ["O", 0.098, 0.7878, 0.51], ["Zr", 0.738, 0.9266, 0.21], ["O", 0.7725, 0.1909, 0.4854], ["O", 0.4777, 0.8195, 0.4744], ["O", 0.4544, 0.1802, 0.6592], ["Zr", 0.7443, 0.0801, 0.9052], ["Ta", 0.8527, 0.6242, 0.2237], ["Zr", 0.6128, 0.2405, 0.5991], ["O", 0.8369, 0.0798, 0.2846], ["O", 0.9913, 0.248, 0.2948], ["O", 0.4207, 0.9568, 0.7917], ["O", 0.2055, 0.4933, 0.1389], ["Ta", 0.42, 0.0203, 0.9434], ["Zr", 0.589, 0.5352, 0.761], ["O", 0.17, 0.2855, 0.921], ["Ta", 0.9383, 0.8251, 0.4643], ["O", 0.3556, 0.1092, 0.4194], ["Zr", 0.2942, 0.1099, 0.5863], ["Ta", 0.1097, 0.1034, 0.9009], ["O", 0.6259, 0.4075, 0.6311], ["O", 0.7848, 0.524, 0.0889], ["Zr", 0.1395, 0.3545, 0.2578], ["Ta", 0.1172, 0.3685, 0.5843], ["O", 0.2474, 0.6241, 0.3514], ["Ta", 0.7628, 0.7988, 0.7327], ["Ta", 0.6965, 0.1947, 0.3303], ["Zr", 0.9031, 0.1988, 0.1264], ["O", 0.0573, 0.9523, 0.8467], ["O", 0.0692, 0.9986, 0.3321], ["O", 0.7681, 0.2721, 0.9913], ["O", 0.426, 0.8504, 0.0116], ["Ta", 0.1162, 0.4476, 0.9868], ["O", 0.6987, 0.6879, 0.8488], ["O", 0.77, 0.847, 0.3774], ["Zr", 0.1368, 0.6695, 0.2094], ["O", 0.9447, 0.1739, 0.8801], ["O", 0.7494, 0.6006, 0.35], ["O", 0.0501, 0.0911, 0.0795], ["O", 0.2293, 0.1922, 0.2181], ["Ta", 0.2987, 0.5942, 0.7507], ["O", 0.0004, 0.5353, 0.2422], ["O", 0.2131, 0.7183, 0.8356], ["O", 0.3623, 0.6735, 0.162], ["O", 0.1166, 0.419, 0.4278], ["O", 0.6076, 0.0613, 0.2686], ["O", 0.1599, 0.5124, 0.6701], ["O", 0.6338, 0.8933, 0.6711], ["O", 0.5911, 0.0249, 0.9749], ["O", 0.2741, 0.8556, 0.2861], ["O", 0.8129, 0.7678, 0.1321], ["O", 0.5547, 0.255, 0.4086], ["O", 0.1308, 0.8278, 0.0994], ["O", 0.0384, 0.6186, 0.0176]]}, "structure_after_r2scan": {"lattice_angstrom": [[10.734, 0.212, -0.106], [0.212, 10.984, -0.053], [-0.106, -0.053, 10.967]], "sites_fractional": [["O", 0.5211, 0.4989, 0.1544], ["Ta", 0.3892, 0.5302, 0.2726], ["O", 0.7664, 0.3219, 0.2106], ["O", 0.2923, 0.1005, 0.8156], ["Zr", 0.408, 0.1764, 0.2958], ["O", 0.112, 0.1683, 0.5506], ["O", 0.7309, 0.1889, 0.7492], ["Zr", 0.2607, 0.7765, 0.4641], ["O", 0.5534, 0.2604, 0.1693], ["O", 0.9795, 0.7455, 0.2858], ["O", 0.5046, 0.1596, 0.9162], ["O", 0.0345, 0.3366, 0.088], ["O", 0.9293, 0.7479, 0.8217], ["O", 0.3413, 0.367, 0.3034], ["Ta", 0.4118, 0.8275, 0.1868], ["Zr", 0.6299, 0.7348, 0.4299], ["O", 0.7447, 0.487, 0.8518], ["O", 0.8481, 0.7548, 0.5581], ["Zr", 0.3857, 0.3006, 0.8322], ["O", 0.3728, 0.9973, 0.224], ["O", 0.9747, 0.4652, 0.8825], ["O", 0.3332, 0.6715, 0.5961], ["Zr", 0.0833, 0.8066, 0.912], ["Zr", 0.843, 0.3307, 0.8003], ["Zr", 0.4655, 0.8105, 0.6543], ["O", 0.5007, 0.5906, 0.3779], ["O", 0.3064, 0.9198, 0.6005], ["O", 0.2666, 0.4874, 0.8899], ["O", 0.5331, 0.3899, 0.9317], ["O", 0.5797, 0.8035, 0.2249], ["O", 0.8142, 0.0401, 0.0484], ["O", 0.2678, 0.0468, 0.0261], ["Zr", 0.9643, 0.1338, 0.4403], ["Ta", 0.629, 0.3886, 0.0779], ["O", 0.6006, 0.6513, 0.5947], ["Zr", 0.8472, 0.62, 0.9336], ["O", 0.4562, 0.6746, 0.7912], ["O", 0.9451, 0.3474, 0.6488], ["Zr", 0.1722, 0.003, 0.2015], ["O", 0.7781, 0.9573, 0.8052], ["O", 0.4266, 0.4538, 0.7207], ["O", 0.2427, 0.2918, 0.692], ["O", 0.8972, 0.9904, 0.5295], ["O", 0.0866, 0.7932, 0.5128], ["Zr", 0.7152, 0.9421, 0.18], ["O", 0.7783, 0.2085, 0.4689], ["O", 0.4579, 0.8149, 0.4475], ["O", 0.4629, 0.2013, 0.6739], ["Zr", 0.6978, 0.0908, 0.9107], ["Ta", 0.8499, 0.6209, 0.2191], ["Zr", 0.6248, 0.2418, 0.5963], ["O", 0.8228, 0.0891, 0.2638], ["O", 0.9893, 0.2408, 0.2913], ["O", 0.4744, 0.9311, 0.795], ["O", 0.2083, 0.487, 0.139], ["Ta", 0.4218, 0.0052, 0.937], ["Zr", 0.595, 0.5449, 0.7407], ["O", 0.2164, 0.2848, 0.9408], ["Ta", 0.9365, 0.8493, 0.4385], ["O", 0.3616, 0.1202, 0.4538], ["Zr", 0.2917, 0.1079, 0.6148], ["Ta", 0.1309, 0.1206, 0.9175], ["O", 0.6751, 0.3991, 0.6466], ["O", 0.7712, 0.5189, 0.0872], ["Zr", 0.1338, 0.3561, 0.2628], ["Ta", 0.1093, 0.3694, 0.6049], ["O", 0.2382, 0.6114, 0.3528], ["Ta", 0.7779, 0.818, 0.7117], ["Ta", 0.6877, 0.2073, 0.3117], ["Zr", 0.9011, 0.202, 0.1171], ["O", 0.0862, 0.9728, 0.843], ["O", 0.043, 0.9868, 0.3435], ["O", 0.7618, 0.2657, 0.9809], ["O", 0.4025, 0.8487, 0.0214], ["Ta", 0.1227, 0.4449, 0.9843], ["O", 0.7029, 0.7057, 0.8136], ["O", 0.77, 0.8525, 0.3448], ["Zr", 0.1366, 0.6764, 0.1942], ["O", 0.9809, 0.2097, 0.8725], ["O", 0.746, 0.6033, 0.3455], ["O", 0.0522, 0.0893, 0.0752], ["O", 0.2211, 0.1827, 0.2412], ["Ta", 0.2987, 0.5906, 0.7494], ["O", 0.9966, 0.5255, 0.24], ["O", 0.2183, 0.7272, 0.8263], ["O", 0.3436, 0.6691, 0.1598], ["O", 0.1178, 0.3935, 0.4408], ["O", 0.5955, 0.0619, 0.2784], ["O", 0.1533, 0.523, 0.6635], ["O", 0.6383, 0.8738, 0.61], ["O", 0.5905, 0.9814, 0.0267], ["O", 0.2425, 0.8345, 0.2847], ["O", 0.8195, 0.7438, 0.0887], ["O", 0.5521, 0.26, 0.4164], ["O", 0.1236, 0.8427, 0.0905], ["O", 0.0522, 0.6282, 0.0161]]}, "run_times": ["r²SCAN and HSE06 on the channel's crystal in our DFT code (8 atoms): 26 s on 16 vCPUs (Intel Xeon).", "melt, quench and vibrations of the glass with PET-MAD, 6 runs (96 atoms): 2,016 to 2,925 s each on 4 vCPUs (AMD EPYC).", "r²SCAN relaxation of the glass in our DFT code, 6 runs (96 atoms): 234 to 653 s each on 16 vCPUs (AMD EPYC, Intel Xeon).", "levels of the glass in our DFT code, once with HSE06 and twice with dielectric-dependent PBE0, 6 runs (96 atoms): 194 to 673 s each on 16 vCPUs (AMD EPYC, Intel Xeon).", "melt and quench of the insulator on the channel with PET-MAD, 10 runs (216 atoms): 495 to 1,370 s each on 16 vCPUs (AMD EPYC, Intel Xeon).", "r²SCAN relaxation of the stack in our DFT code, 10 runs (216 atoms): 96 to 228 s each on 16 vCPUs (AMD EPYC, Intel Xeon)."]}